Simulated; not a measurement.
{"formula": "BaB2Te2S6", "space_group": "P-1", "property": "Bader charges", "method": {"name": "r²SCAN+rVV10, with Bader's analysis of the density", "program": "our DFT code", "known_error": "In our tests on over 100 crystals, our DFT code's and VASP's mean charges of an element differed by 0.01 e in the median, and by about 0.3 e at most, in perchlorates, where our DFT code's match a calculation with all the electrons."}, "notes": ["Sites are numbered by element in the order of the structure's list, and are given only where an element's atoms differ by 0.05 e or more.", "A Bader charge is not an oxidation state: in a salt it's usually smaller, and in an alloy it also counts how the atoms share the space.", "Our own script averages the atoms' charges, and gives any maximum of the density on a bond between two like atoms of a non-metal or metalloid to those atoms.", "The values leave out spin–orbit coupling.", "The remaining notes are on the crystal's structure and ground state.", "Without spin–orbit coupling, a narrow gap in r²SCAN+rVV10 of a compound of Sb, Te, Hg or Tl can be too wide as well as too narrow."], "caution": "The crystal's structure or ground state is in some doubt; see the notes after the results.", "values": {"mean_charges_e": {"Ba": 1.55, "B": 1.77, "Te": 0.57, "S": -1.04}, "charges_of_unlike_sites_e": {"S1": -0.96, "S2": -1.28, "S3": -0.87}, "mean_basin_volumes_Å3": {"Ba": 27.4, "B": 4.8, "Te": 33.4, "S": 31.6}}, "structure": {"cell": {"a": 4.653, "b": 5.493, "c": 12.737, "alpha": 91.26, "beta": 100.47, "gamma": 66.55}, "sites": [["Ba", "1a", 0, 0, 0], ["B", "2i", 0.5313, 0.1859, 0.2121], ["Te", "2i", 0.1554, 0.1237, 0.5795], ["S", "2i", 0.2462, 0.1724, 0.7802], ["S", "2i", 0.3642, 0.3649, 0.0873], ["S", "2i", 0.5118, 0.325, 0.3448]], "relaxed_in": "r²SCAN+rVV10", "starting_structure": "a calculated one from the Alexandria database"}, "ground_state": {"method": "r²SCAN+rVV10", "program": "our DFT code", "energy_above_hull_meV_per_atom": 119, "magnetic_order": "none"}, "notes_on_the_results": {"notes": ["The remaining notes are on the crystal's structure and ground state.", "The crystal's relaxation moved far from the starting structure."]}, "run_times": {"this_property": ["Our DFT code, r²SCAN+rVV10 single point with Bader charges (11 atoms, 160 k-points): 11 s on 16 vCPUs (AMD EPYC)."]}}